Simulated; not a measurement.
{"formula": "La2Pt2Te", "space_group": "I4/mmm", "property": "Bader charges", "method": {"name": "r²SCAN+rVV10, with Bader's analysis of the density", "program": "our DFT code", "known_error": "In our tests on over 100 crystals, our DFT code's and VASP's mean charges of an element differed by 0.01 e in the median, and by about 0.3 e at most, in perchlorates, where our DFT code's match a calculation with all the electrons."}, "notes": ["A Bader charge is not an oxidation state: in a salt it's usually smaller, and in an alloy it also counts how the atoms share the space.", "Our own script averages the atoms' charges, and gives any maximum of the density on a bond between two like atoms of a non-metal or metalloid to those atoms.", "Electrons between the atoms, as in an electride, count as an atom's unless the density has a maximum there.", "The values leave out spin–orbit coupling."], "structure": {"cell": {"a": 4.018, "c": 16.318}, "sites": [["La", "4e", 0, 0, 0.3788], ["Pt", "4d", 0, 0.5, 0.25], ["Te", "2a", 0, 0, 0]], "relaxed_in": "r²SCAN+rVV10", "starting_structure": "a calculated one from the Alexandria database"}, "values": {"mean_charges_e": {"La": 1.53, "Pt": -0.87, "Te": -1.31}, "mean_basin_volumes_Å3": {"La": 22.1, "Pt": 23.9, "Te": 39.7}}, "ground_state": {"method": "r²SCAN+rVV10", "program": "our DFT code", "energy_above_hull_meV_per_atom": 116, "magnetic_order": "none"}, "run_times": {"this_property": ["Our DFT code, r²SCAN+rVV10 single point with Bader charges (5 atoms, 675 k-points): 28 s on 4 vCPUs (Intel Xeon)."]}}